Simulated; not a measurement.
{"formula": "CaAg", "space_group": "Cmcm", "property": "pair of antisites", "of": {"defect": "Ag and Ca on each other's sites", "charge": 0}, "method": {"name": "r²SCAN supercell, relaxed in a fixed cell", "program": "dft", "known_error": "It wasn't checked against measurement; in our tests larger cells changed it by up to 0.52 eV, and may change it by more where the two atoms aren't neighbours or leave their sites."}, "notes": ["Two nearby atoms of unlike elements, from among Ag and Ca, were exchanged in a supercell of 48 atoms that repeats every 11.3 Å, and all atoms were relaxed in the fixed cell."], "values": {"energy_to_exchange_two_nearby_atoms_eV": 1.75}, "structure": {"cell": {"a": 4.103, "b": 11.287, "c": 4.63}, "sites": [["Ca", "4c", 0, 0.1416, 0.25], ["Ag", "4c", 0, 0.4267, 0.25]], "relaxed_in": "r²SCAN", "starting_structure": "a measured one from the Crystallography Open Database"}, "ground_state": {"method": "r²SCAN", "program": "dft", "energy_above_hull_meV_per_atom": 0, "magnetic_order": "none"}, "notes_on_the_results": {"notes": ["The cheapest pair that stays exchanged is Ag–Ca (3.22 Å), whose exchange takes 1.75 eV.", "The mean distance to the atoms that were nearest to each site goes from 3.01 to 3.73 Å with Ca on Ag's site (2 Ca and 2 Ag, which end at 3.42 to 4.05 Å) and from 3.19 to 2.84 Å with Ag on Ca's site (1 Ca and 6 Ag). Those atoms are each site's nearest before the swap, and needn't be so afterwards. The distances that shorten by 0.4 Å or more, to under 3.6 Å, are 2 Ag–Ag from 3.18 to 2.77 Å and 2 Ag–Ca from 3.95 to 3.28 Å. In all, 1 Ag and 1 Ca move by 0.9 to 1.2 Å.", "A learned potential (PET-OMat) gave DFT its first guess, and found no other low minimum by pushing the atoms around this pair, leaving aside any in which it goes back. Ag–Ca (3.18 Å) and Ag–Ca (3.19 Å) don't count, since on relaxing one of the two atoms goes back to its own site. But the exchange of Ag–Ca (3.18 Å) then leaves another defect, with an atom of Ag 2.8 Å from the nearest Ag site. That takes only about 1.3 eV, on the relaxation's k-points and with no further check, so the crystal may disorder more easily than its swap suggests."]}, "run_times": {"this_property": ["The learned potential PET-OMat, relaxations of a supercell with an antisite pair (48 atoms, 3 defect positions): 32 s on 16 vCPUs (Intel Xeon).", "r²SCAN relaxation in a fixed cell, 4 runs (48 atoms, 16 k-points): from 33 s (4 steps) to 3.0 min (14 steps) on 16 vCPUs (AMD EPYC), summing to 6.7 min.", "r²SCAN single point, 7 runs (48 atoms): from 1.8 min to 4.1 min (both of those: 16 k-points, spin-polarised) on 16 vCPUs (AMD EPYC), summing to 20 min.", "r²SCAN single point, 2 runs (4 atoms): 7 s (192 k-points) and 21 s (1,500 k-points) on 4 vCPUs (AMD EPYC).", "Together these used 7.4 vCPU-hours.", "Its runs, timed or not, include those on the perfect crystal."]}}